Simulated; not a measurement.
{"formula": "Sr2NiCu3Sn4", "space_group": "P-4m2", "property": "orbital make-up of the electronic states", "method": {"name": "r²SCAN, with Löwdin's projections of the states", "program": "our DFT code", "known_error": "In our tests on 61 crystals, our DFT code and VASP agreed within 0.05 eV on a centre and 1 point on a share nine times in ten, but another choice of orbitals often changes a share by 10 to 60% of itself, and typically moves a centre by 0.1 eV, or by 0.3 for an early metal's d and 0.7 for a metal's p."}, "notes": ["Our DFT code projects the states on free atoms' orbitals, made orthogonal by Löwdin's method, and our own script averages over energy, so counts and shares are approximate.", "A shell's centre is the mean energy of the middle 80% of its filled states, over all its element's atoms, and its marks are the means around their 10% and 90% points. Its count includes its share of the bonds, so a formally empty shell has one too.", "Energies are from the Fermi level, and states are counted down to −12 eV, or −17 for Sn 5s and Sn 5p. A shell may have gaps between its marks, so its centre is a mean and needn't be a level. Weight in a distant band can pull a mark far out, and the centre too.", "Densities of states are of both spins, and are converged to about 5%, except beside narrow peaks and in dips. Those at the Fermi level are averaged over about 0.1 eV, so beside a steep edge they take in its tail.", "The rest of the states lies in shells that aren't named, such as most elements' outer s, or in no orbital, as between the atoms. Most metals' empty p shells aren't projected on, so their neighbours' counts and shares take in part of that weight.", "The empty d shell of Sr is projected on for the shares, and not for the counts.", "The d shell of Sr is wide enough to take in part of the neighbours' states, so its weight at the Fermi level can be too high.", "These states are calculated without spin–orbit coupling, which would split Sn 5p."], "values": {"filled_shells": {"Ni 3d": {"electrons_per_atom": 9.0, "centre_eV": -1.58, "lower_mark_eV": -2.5, "upper_mark_eV": -0.7}, "Cu 3d": {"electrons_per_atom": 9.8, "centre_eV": -3.26, "lower_mark_eV": -3.9, "upper_mark_eV": -2.4}, "Sn 5s": {"electrons_per_atom": 1.6, "centre_eV": -7.47, "lower_mark_eV": -9.5, "upper_mark_eV": -2.6}, "Sn 5p": {"electrons_per_atom": 3.3, "centre_eV": -2.71, "lower_mark_eV": -5.6, "upper_mark_eV": -0.5}}, "states_at_the_fermi_level_per_eV_per_atom": 0.45, "mean_states_per_eV_per_atom_in_ranges_from_the_fermi_level": {"−1.5 to 0 eV": 0.69, "−0.3 to 0 eV": 0.47, "0 to 0.3 eV": 0.43, "0 to 1.5 eV": 0.34}, "shares_at_the_fermi_level_percent": {"Sn 5p": 42, "Sr 4d": 20, "Ni 3d": 16, "Cu 3d": 8, "Sn 5s": 6, "the rest": 9}, "states_at_the_fermi_level_per_eV_per_atom_of_its_element": {"Sr 4d": 0.44, "Ni 3d": 0.71, "Cu 3d": 0.11, "Sn 5s": 0.064, "Sn 5p": 0.47}}, "structure": {"cell": {"a": 4.527, "c": 10.655}, "sites": [["Sr", "2g", 0, 0.5, 0.24], ["Ni", "1a", 0, 0, 0], ["Cu", "1b", 0.5, 0.5, 0], ["Cu", "2g", 0, 0.5, 0.6368], ["Sn", "1c", 0.5, 0.5, 0.5], ["Sn", "1d", 0, 0, 0.5], ["Sn", "2g", 0, 0.5, 0.8834]], "relaxed_in": "r²SCAN", "starting_structure": "a calculated one from the Alexandria database"}, "ground_state": {"method": "r²SCAN", "program": "our DFT code", "energy_above_hull_meV_per_atom": 37, "magnetic_order": "none"}, "notes_on_the_results": {"notes": ["Within 1.5 eV of the Fermi level the density of states, per eV and atom and averaged over about 0.1 eV, is highest (1.25) at −1.45 eV. It stays above half of that from −1.73 to −0.83 eV, which reaches beyond those 1.5 eV. Within 1.5 eV of the Fermi level it is lowest (0.23) at +1.15 eV."]}, "run_times": {"this_property": ["Our DFT code, r²SCAN single point with density of states, 2 runs (10 atoms, 256 k-points, 1,575-point k-mesh for the density of states): 39 to 45 s each on 16 vCPUs (AMD EPYC).", "Of these, the runs added for the analysis of the shells (methods run: r²SCAN) used 10 vCPU-minutes.", "Of these, the runs added for the analysis of the Fermi level (methods run: r²SCAN) used 12 vCPU-minutes.", "A calculation may also rest on runs that weren't added for it."]}}